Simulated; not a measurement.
{"formula": "C8H12BiCu2I5N4", "space_group": "P-1", "property": "Bader charges", "method": {"name": "r²SCAN+rVV10, with Bader's analysis of the density", "program": "our DFT code", "known_error": "In our tests on over 100 crystals, our DFT code's and VASP's mean charges of an element differed by 0.01 e in the median, and by about 0.3 e at most, in perchlorates, where our DFT code's match a calculation with all the electrons."}, "notes": ["Sites are numbered by element in the order of the structure's list, and are given only where an element's atoms differ by 0.05 e or more.", "A Bader charge is not an oxidation state: in a salt it's usually smaller, and in an alloy it also counts how the atoms share the space.", "Our own script averages the atoms' charges, and gives any maximum of the density on a bond between two like atoms of a non-metal or metalloid to those atoms.", "The values leave out spin–orbit coupling.", "The remaining notes are on the crystal's structure and ground state.", "r²SCAN binds monovalent Cu in halides too weakly against divalent Cu and the metal, by 0.3 to 0.5 eV for each Cu atom in our tests against measurement. So it makes the real CuCl, CuBr and CuI unstable, and halides with less Cu too stable.", "r²SCAN+rVV10 puts Cu's and Ag's filled d levels too high, so such a compound's gap is typically 0.6 to 1.1 eV too narrow, and can close.", "With spin–orbit coupling a gap in r²SCAN+rVV10 is usually too narrow, so it needn't be nearer the real one than the gap without."], "caution": "The crystal's structure or ground state is in some doubt; see the notes after the results.", "structure": {"cell": {"a": 8.187, "b": 10.737, "c": 12.988, "alpha": 111.68, "beta": 90.55, "gamma": 90.99}, "sites": [["Bi", "2i", 0.1463, 0.3991, 0.3351], ["Cu", "2i", 0.2947, 0.6795, 0.6008], ["Cu", "2i", 0.4907, 0.1751, 0.8086], ["C", "2i", 0.0313, 0.2387, 0.7877], ["C", "2i", 0.1363, 0.7946, 0.1992], ["C", "2i", 0.2266, 0.979, 0.0147], ["C", "2i", 0.2337, 0.0317, 0.4763], ["C", "2i", 0.3181, 0.0449, 0.9547], ["C", "2i", 0.3269, 0.0649, 0.5778], ["C", "2i", 0.3781, 0.6171, 0.9116], ["C", "2i", 0.4057, 0.4763, 0.8821], ["N", "2i", 0.2722, 0.8189, 0.1905], ["N", "2i", 0.3914, 0.0962, 0.9053], ["N", "2i", 0.3985, 0.0941, 0.6605], ["N", "2i", 0.429, 0.3637, 0.859], ["H", "2i", 0.0525, 0.2223, 0.7008], ["H", "2i", 0.0553, 0.3446, 0.8368], ["H", "2i", 0.1145, 0.1775, 0.8141], ["H", "2i", 0.1517, 0.1133, 0.4821], ["H", "2i", 0.1426, 0.0495, 0.0707], ["H", "2i", 0.1577, 0.8935, 0.9562], ["H", "2i", 0.1635, 0.939, 0.461], ["H", "2i", 0.3146, 0.6335, 0.8435], ["H", "2i", 0.3151, 0.0175, 0.4069], ["H", "2i", 0.3097, 0.9445, 0.0642], ["H", "2i", 0.3043, 0.6536, 0.9859], ["H", "2i", 0.4956, 0.6713, 0.9278], ["I", "2i", 0.073, 0.8543, 0.7009], ["I", "2i", 0.105, 0.3775, 0.1021], ["I", "2i", 0.1908, 0.443, 0.5983], ["I", "2i", 0.3345, 0.6616, 0.3986], ["I", "2i", 0.4394, 0.2224, 0.2848]], "relaxed_in": "r²SCAN+rVV10", "starting_structure": "a measured one from the Crystallography Open Database"}, "values": {"mean_charges_e": {"Bi": 1.19, "Cu": 0.65, "C": 0.51, "N": -1.39, "H": 0.11, "I": -0.46}, "charges_of_unlike_sites_e": {"Cu1": 0.38, "Cu2": 0.92, "C1": 0.07, "C2": 0.96, "C3": 0.05, "C4": 0.06, "C5": 0.97, "C6": 0.96, "C7": 0.06, "C8": 0.97, "I1": -0.49, "I2": -0.49, "I3": -0.46, "I4": -0.43, "I5": -0.43}, "mean_basin_volumes_Å3": {"Bi": 24.5, "Cu": 14.3, "C": 10.6, "N": 19.0, "H": 6.3, "I": 47.9}}, "ground_state": {"method": "r²SCAN+rVV10", "program": "our DFT code", "energy_above_hull_meV_per_atom": 209, "magnetic_order": "none"}, "notes_on_the_results": {"notes": ["The remaining notes are on the crystal's structure and ground state.", "Its volume ends 7% smaller than in the measured structure from which it began. The calculation leaves out thermal and zero-point expansion.", "The ground state's band edges weren't searched for again with spin–orbit coupling, so its gap with that may be too wide."]}, "run_times": {"this_property": ["Our DFT code, r²SCAN+rVV10 single point with Bader charges (64 atoms, 36 k-points): 78 s on 16 vCPUs (AMD EPYC)."]}}